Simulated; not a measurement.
{"material": "amorphous SiO₂/largely crystalline HfO₂ with an oxide layer of Mg, at 10.9×10¹⁴ cations/cm²", "family": "thinner and thicker dipole layers between amorphous silica and largely crystalline hafnia", "design": {"dopant": "Mg", "codopant": null, "share": 50, "cations": 12}, "added_cations_1e14_per_cm2": {"Mg": 10.88}, "method": "Learned potentials made this structure. NEP89 quenched the two films, and PET-MAD relaxed them, and then, with every mass set to 25 u, melted the middle of the stack at 5000 K, held it at 3200 K for 4.5 ps, cooled it to 1400 K in 9 ps and then to 100 K, and relaxed it. r²SCAN at 500 eV (PAW, Γ point, dipole correction) then relaxed it for up to 12 steps, towards 0.12 eV/Å. Atoms tagged 0 stayed where the potentials put them, and those tagged 2 moved as one body. The undoped stacks' and crystalline oxides' values were calculated beforehand in the DFT code, with the same PAW files. A threshold shift is the vacuum step of a blank, which is the same stack with a layer of HfO₂, less this stack's. The blank's layer has as many cations as this one. What HSE06 adds to the blank is taken from a blank with eight. No cell was tested for whether bonds still join the silica to the hafnia.", "check_against_measurements": "At this dose the method failed its check. With La, Al and Y, mean shifts from the blank were 0.37 V off, where predicting no shift gives 0.29, though the three came out in the measured order. From the stack with no layer, which wasn't the check's zero, they were 0.20 V off. The measured values were interpolated or scaled from other doses, and the other elements and quantities are unchecked at this one. Measured with Mg alone, in other stacks: −0.2 V (Ritzenthaler et al., ICICDT 2015) and −0.5 V (Sato et al., VLSI Symposium 2008), both at unknown doses.", "limits": "There is no silicon channel, gate metal or fixed charge, and the layer was put at the interface by hand. The potentials have no explicit long-range electrostatics. PET-MAD's energies favour large dipoles more than r²SCAN's do, so it probably exaggerates differences between layers. The slab's free faces can set its gap. The melt's height is fixed by an assumed volume for each oxide, which the added thickness mostly repeats.", "note": "This is one small glass. Its step scatters from glass to glass by 0.6 to 1.2 V, depending on the layer, so only the mean of many is a prediction. A state's shares are as the DFT code divides it among the atoms, and another division would give other shares.", "zero_of_the_shifts": "The blank only adds HfO₂ to HfO₂, which should shift nothing, yet its vacuum step lies 0.41 ± 0.05 V from that of the stack with no layer, for an unknown cause. So the zero of these shifts is unsure by about that much, and those from the blank were mostly more negative than the measured ones.", "threshold_shift_of_all_cells_V": {"mean": -0.498, "standard_error": 0.091, "cells": 128, "mean_from_the_stack_with_no_layer": -0.088}, "r2SCAN": {"vacuum_step_hafnia_less_silica_eV": -0.984, "slab_gap_eV": 3.939, "highest_filled_state_shares": {"O": 0.94, "Si": 0.0, "Hf": 0.03, "Mg": 0.02}, "lowest_empty_state_shares": {"O": 0.54, "Si": 0.04, "Hf": 0.23, "Mg": 0.19}, "threshold_shift_V": -0.454, "largest_force_left_eV_per_angstrom": 0.055, "dopants": {"Mg": {"effective_coordination_number": 4.15, "oxygen_bond_angstrom": 2.015, "share_of_its_oxygens_on_Si": 0.62, "share_of_its_oxygens_on_Hf": 0.59}}, "Si_O_Si_bridges": 38, "oxygens_on_one_Si": 20, "O_O_bonds": 0}, "structure_from_the_learned_potentials": {"cell_angstrom": [10.5, 10.5, 29.0], "elements": "O O O O Si O Si O O O O O Si O O Si Si Si O Si Si O O O Si O Si O O Si O O O Si O O O O O Si Si O O Si O O O O O Si Si O O O O O O Si Si O Si O O O Si Si O O Si O O Si O Hf Hf O O O O O O O O O O O O Hf O O Hf Hf O O O Hf Hf O O Hf O Hf Hf O Hf Hf Hf Hf O O Hf O Hf O O O O O O O O O O Hf O O O O Hf Hf Hf Hf O O O O Hf O Hf O O Hf O O O O Mg O Mg O Mg Mg O O O Mg O Mg Mg Mg O Mg O O O Mg Mg Mg", "tags": "010011110010000101000110111100010010000011101100100010111111000110101101212112222211122112221222111211121121112222121111211121222112122222212111111111111111111111111111", "positions_angstrom": [[7.958, 3.794, 7.802], [6.273, 8.776, 10.209], [5.118, 6.359, 5.502], [9.864, 5.05, 6.251], [3.064, 9.226, 9.829], [0.951, 3.207, 10.182], [1.132, 3.978, 11.649], [5.223, 9.381, 12.57], [9.252, 0.925, 7.953], [0.346, 1.408, 5.82], [10.148, 4.083, 12.407], [6.62, 9.999, 7.816], [1.799, 3.466, 8.764], [5.679, 4.941, 7.591], [5.818, 0.955, 5.643], [2.167, 7.17, 15.177], [1.825, 1.175, 6.498], [6.464, 8.728, 11.813], [1.164, 7.209, 6.709], [4.845, 2.131, 6.193], [5.746, 4.946, 5.958], [6.525, 3.263, 9.83], [3.38, 10.321, 14.229], [1.703, 10.051, 6.503], [0.729, 10.481, 11.565], [6.56, 7.113, 12.18], [8.536, 3.881, 12.449], [1.663, 5.504, 11.406], [5.318, 7.782, 7.831], [0.31, 5.913, 7.283], [3.46, 8.271, 6.157], [9.798, 7.189, 10.836], [8.858, 8.914, 8.982], [5.643, 9.071, 8.765], [3.43, 7.917, 10.712], [2.117, 8.838, 8.582], [7.311, 4.863, 5.493], [4.976, 3.59, 5.442], [1.847, 2.175, 7.786], [2.095, 8.552, 6.983], [9.01, 7.332, 9.505], [0.139, 9.148, 12.33], [7.646, 0.713, 9.979], [9.296, 1.217, 6.324], [4.178, 2.334, 14.243], [3.247, 3.946, 9.401], [4.357, 10.012, 9.083], [9.771, 6.56, 8.308], [7.812, 5.047, 11.604], [6.4, 3.652, 8.275], [5.002, 7.804, 6.231], [8.697, 2.614, 5.748], [7.491, 6.615, 9.632], [8.28, 0.032, 5.774], [10.23, 0.3, 10.335], [5.491, 1.754, 11.411], [5.222, 5.373, 10.741], [8.985, 0.024, 9.294], [6.982, 1.932, 10.792], [2.06, 7.417, 13.569], [6.719, 10.214, 6.178], [3.318, 1.574, 5.92], [5.481, 2.404, 7.704], [9.304, 7.342, 13.564], [9.218, 8.906, 13.161], [8.514, 4.124, 6.305], [2.25, 10.122, 10.964], [6.064, 8.851, 5.554], [6.708, 6.001, 10.924], [7.903, 9.321, 12.272], [1.253, 4.799, 8.015], [1.558, 0.307, 17.597], [6.326, 2.416, 21.735], [9.132, 9.455, 19.358], [7.791, 2.414, 23.128], [8.02, 10.133, 16.923], [10.061, 0.776, 19.896], [1.073, 5.916, 21.738], [1.074, 9.421, 21.735], [1.076, 2.42, 21.744], [9.049, 9.43, 21.537], [3.837, 7.67, 23.494], [7.368, 10.242, 19.469], [6.429, 4.464, 16.282], [2.607, 4.266, 18.694], [6.644, 4.162, 23.557], [3.8, 9.431, 21.538], [2.205, 1.525, 14.307], [1.902, 3.093, 15.569], [3.836, 4.168, 23.504], [5.213, 7.665, 22.028], [7.796, 5.913, 23.126], [3.74, 7.629, 15.56], [1.399, 7.669, 23.547], [9.052, 2.417, 21.545], [5.207, 0.667, 22.027], [6.109, 3.041, 14.763], [6.738, 1.404, 13.829], [9.219, 9.888, 14.442], [10.458, 0.669, 22.029], [2.17, 5.594, 15.616], [1.226, 4.178, 17.18], [4.114, 9.178, 19.25], [6.649, 7.664, 23.553], [3.769, 5.945, 19.425], [5.184, 6.112, 15.836], [7.796, 9.418, 23.124], [6.479, 0.72, 17.997], [5.372, 9.401, 17.536], [8.159, 2.478, 11.752], [2.546, 5.916, 23.124], [6.323, 9.416, 21.738], [2.544, 2.418, 23.132], [9.083, 4.168, 23.501], [2.209, 3.337, 12.712], [1.392, 0.666, 23.556], [7.426, 2.367, 18.846], [4.687, 0.606, 19.779], [2.717, 7.583, 19.006], [10.265, 4.228, 19.979], [9.083, 0.666, 23.502], [10.389, 7.773, 19.93], [4.939, 4.128, 19.9], [6.262, 3.985, 18.199], [6.64, 0.667, 23.553], [2.881, 9.857, 17.676], [3.834, 0.669, 23.5], [1.395, 4.17, 23.559], [10.461, 7.669, 22.025], [9.35, 2.568, 19.331], [9.348, 6.05, 19.3], [10.46, 4.166, 22.033], [4.933, 5.763, 17.826], [9.05, 5.919, 21.541], [9.088, 7.67, 23.494], [3.803, 5.914, 21.541], [2.545, 9.421, 23.122], [3.801, 2.421, 21.546], [5.208, 4.163, 22.032], [0.261, 5.878, 17.836], [6.324, 5.912, 21.742], [3.596, 2.444, 19.378], [4.892, 2.358, 17.935], [7.786, 4.942, 18.937], [0.986, 1.006, 12.772], [7.824, 4.147, 13.903], [10.351, 9.559, 15.958], [6.757, 7.205, 15.47], [7.674, 6.31, 13.875], [0.302, 9.754, 17.95], [7.824, 0.57, 15.18], [5.048, 0.775, 13.141], [1.263, 0.552, 15.997], [8.418, 7.715, 18.41], [5.086, 7.571, 19.918], [0.498, 6.944, 12.276], [4.863, 4.924, 14.304], [4.628, 3.393, 10.645], [3.34, 8.75, 12.78], [1.023, 7.752, 18.06], [1.964, 1.562, 18.538], [3.894, 9.518, 16.023], [1.116, 8.034, 16.042], [10.223, 2.982, 17.59], [6.744, 1.853, 16.285], [3.012, 4.242, 14.302], [7.169, 8.352, 17.08], [3.308, 5.939, 10.377]]}, "structure_after_r2SCAN": {"cell_angstrom": [10.5, 10.5, 29.0], "elements": "O O O O Si O Si O O O O O Si O O Si Si Si O Si Si O O O Si O Si O O Si O O O Si O O O O O Si Si O O Si O O O O O Si Si O O O O O O Si Si O Si O O O Si Si O O Si O O Si O Hf Hf O O O O O O O O O O O O Hf O O Hf Hf O O O Hf Hf O O Hf O Hf Hf O Hf Hf Hf Hf O O Hf O Hf O O O O O O O O O O Hf O O O O Hf Hf Hf Hf O O O O Hf O Hf O O Hf O O O O Mg O Mg O Mg Mg O O O Mg O Mg Mg Mg O Mg O O O Mg Mg Mg", "tags": "010011110010000101000110111100010010000011101100100010111111000110101101212112222211122112221222111211121121112222121111211121222112122222212111111111111111111111111111", "positions_angstrom": [[7.958, 3.794, 7.802], [6.274, 8.758, 10.198], [5.118, 6.359, 5.502], [9.864, 5.05, 6.251], [3.075, 9.238, 9.806], [0.923, 3.183, 10.131], [1.189, 4.002, 11.54], [5.353, 9.308, 12.598], [9.252, 0.925, 7.953], [0.346, 1.408, 5.82], [10.238, 4.079, 12.336], [6.62, 9.999, 7.816], [1.799, 3.466, 8.764], [5.679, 4.941, 7.591], [5.818, 0.955, 5.643], [2.294, 7.246, 14.958], [1.825, 1.175, 6.498], [6.558, 8.666, 11.782], [1.164, 7.209, 6.709], [4.845, 2.131, 6.193], [5.746, 4.946, 5.958], [6.518, 3.239, 9.817], [3.439, 10.406, 13.995], [1.703, 10.051, 6.503], [0.775, 10.536, 11.478], [6.695, 7.045, 12.112], [8.629, 3.877, 12.274], [1.682, 5.526, 11.266], [5.318, 7.782, 7.831], [0.31, 5.913, 7.283], [3.46, 8.271, 6.157], [9.73, 7.185, 10.834], [8.858, 8.914, 8.982], [5.643, 9.071, 8.765], [3.459, 7.936, 10.681], [2.117, 8.838, 8.582], [7.311, 4.863, 5.493], [4.976, 3.59, 5.442], [1.847, 2.175, 7.786], [2.095, 8.552, 6.983], [8.988, 7.337, 9.477], [0.242, 9.174, 12.22], [7.639, 0.674, 9.954], [9.296, 1.217, 6.324], [4.285, 2.399, 14.11], [3.247, 3.937, 9.394], [4.357, 10.012, 9.083], [9.771, 6.56, 8.308], [7.923, 4.974, 11.341], [6.4, 3.652, 8.275], [5.002, 7.804, 6.231], [8.697, 2.614, 5.748], [7.469, 6.637, 9.526], [8.28, 0.032, 5.774], [10.258, 0.32, 10.265], [5.515, 1.719, 11.372], [5.265, 5.36, 10.681], [8.988, 0.017, 9.279], [7.002, 1.912, 10.749], [2.15, 7.42, 13.356], [6.719, 10.214, 6.178], [3.318, 1.574, 5.92], [5.481, 2.404, 7.704], [9.468, 7.373, 13.512], [9.324, 8.912, 13.044], [8.514, 4.124, 6.305], [2.296, 10.193, 10.893], [6.064, 8.851, 5.554], [6.764, 5.964, 10.828], [8.006, 9.278, 12.153], [1.253, 4.799, 8.015], [1.685, 0.474, 17.315], [6.488, 2.585, 21.374], [9.23, 9.628, 18.986], [7.952, 2.582, 22.766], [8.234, 10.284, 16.781], [10.178, 0.949, 19.525], [1.234, 6.085, 21.377], [1.235, 9.59, 21.374], [1.237, 2.588, 21.383], [9.21, 9.598, 21.176], [3.998, 7.839, 23.133], [7.47, 10.41, 19.226], [6.588, 4.63, 15.959], [2.741, 4.442, 18.408], [6.805, 4.331, 23.196], [3.962, 9.599, 21.177], [2.294, 1.637, 14.092], [1.975, 3.211, 15.324], [3.997, 4.337, 23.143], [5.374, 7.833, 21.667], [7.957, 6.082, 22.765], [3.868, 7.754, 15.253], [1.56, 7.838, 23.186], [9.213, 2.586, 21.184], [5.368, 0.835, 21.666], [6.207, 3.115, 14.561], [6.823, 1.415, 13.717], [9.308, 9.95, 14.274], [10.619, 0.838, 21.668], [2.336, 5.689, 15.437], [1.309, 4.295, 16.933], [4.262, 9.334, 18.934], [6.81, 7.833, 23.192], [3.922, 6.103, 19.08], [5.307, 6.235, 15.522], [7.957, 9.587, 22.762], [6.58, 0.888, 17.781], [5.52, 9.55, 17.211], [8.232, 2.447, 11.653], [2.707, 6.085, 22.762], [6.484, 9.584, 21.377], [2.705, 2.586, 22.771], [9.244, 4.337, 23.14], [2.361, 3.371, 12.508], [1.553, 0.835, 23.195], [7.495, 2.519, 18.645], [4.854, 0.791, 19.41], [2.881, 7.748, 18.666], [10.436, 4.379, 19.616], [9.244, 0.835, 23.141], [10.53, 7.936, 19.575], [5.097, 4.291, 19.548], [6.415, 4.119, 17.865], [6.802, 0.835, 23.192], [3.038, 10.073, 17.39], [3.995, 0.838, 23.139], [1.556, 4.339, 23.198], [10.622, 7.838, 21.664], [9.443, 2.739, 19.002], [9.48, 6.205, 18.967], [10.621, 4.335, 21.672], [5.075, 5.906, 17.487], [9.212, 6.088, 21.18], [9.249, 7.839, 23.133], [3.964, 6.083, 21.18], [2.706, 9.59, 22.761], [3.962, 2.59, 21.185], [5.369, 4.332, 21.671], [0.379, 6.028, 17.507], [6.486, 6.081, 21.381], [3.726, 2.633, 19.033], [4.98, 2.548, 17.559], [7.954, 5.056, 18.589], [0.981, 1.115, 12.638], [7.917, 4.195, 13.707], [10.507, 9.648, 15.722], [6.872, 7.342, 15.208], [7.871, 6.314, 13.795], [0.479, 9.886, 17.681], [8.047, 0.738, 15.036], [5.137, 0.743, 13.069], [1.349, 0.681, 15.723], [8.53, 7.852, 18.095], [5.253, 7.732, 19.556], [0.583, 6.981, 12.137], [4.968, 4.996, 14.033], [4.599, 3.365, 10.674], [3.442, 8.764, 12.674], [1.159, 7.891, 17.802], [2.066, 1.781, 18.197], [4.027, 9.629, 15.757], [1.273, 8.148, 15.804], [10.258, 3.127, 17.232], [6.982, 2.052, 16.115], [3.138, 4.32, 14.113], [7.277, 8.51, 16.785], [3.373, 5.948, 10.32]]}, "run_times": ["melt and quench of 2 cells with the learned potential PET-MAD, 64 runs (168 atoms): 2,048 to 5,435 s each on 4 vCPUs (AMD EPYC, Intel Xeon).", "r²SCAN relaxation, 128 runs (168 atoms): 111 to 1,016 s each on 16 vCPUs (AMD EPYC, Intel Xeon).", "HSE06 single point, 4 runs (168 atoms): 385 to 671 s each on 16 vCPUs (AMD EPYC, Intel Xeon)."]}